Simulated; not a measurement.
{"series": "A molecule breaks one of a surface atom's bonds (the etchant: F₂; the proton's relay: none; the surface: Ge(110), with one H on each top Ge atom; the site: 1; the bond: to *Ge (a back bond); the atom's bonds to the solid: 3)", "what_changes": "the atom's end groups", "about": "These values are gathered from the members' own records, and the series may have further members that aren't given here. A pair of members is compared in the methods that have both. The methods disagree on it if two put it in opposite orders, each by more than any stated margin, and it's otherwise too close to tell if one is within that margin. Signs are counted likewise. A percentage is null where the mean size is within the margin. Agreement between methods doesn't show that they're right.", "quantities": [{"quantity": "the reaction energy, in eV", "methods_and_checks": ["Plane-wave PAW DFT on slabs in VASP 6.6.1, with no zero-point terms. A learned potential proposed the structures, r²SCAN+rVV10 converged them, and any other method is a single point on those. Where 17 saddles from the same search were set against experiments, mostly for small molecules on silicon and metals, r²SCAN+rVV10's energy from the gas was off by 0.38 eV on average (70% of their mean size), and too low in 16. Against seven measured activation energies of eliminations from silanes, halodisilanes and germanes in the gas, r²SCAN+rVV10 with zero-point terms was off by 0.18 eV on average (8%), and missed our mark on the changes between like reactions (0.28 eV off, or about 100% of their mean size). On those molecules ωB97M-V (7%) and CCSD(T) (5%) met our marks. The highest step of one atom's removal didn't predict the measured activation energies of eight whole etches of Si and SiO₂, and missed our mark. Three of those, all by halogens or their atoms, had a stage for which no path to a stable product was found, and the other five were off by 0.8 eV on average (about 80%). These checks, and any counts of repeated searches, are from calculations in our DFT code, another code. The quickest 26 of 28 steps that were searched afresh in both codes had the same sort of outcome, though in one a search found only a part of the path. Their r²SCAN+rVV10 barriers and other energies differed by a mean 0.018 eV (under 2%), and by at most 0.05 eV but for two reaction energies (0.13 and 0.28 eV), whose searches probably found different products. The other 2 weren't compared. RPBE has no dispersion term, so can put a state that dispersion binds, as it does a large adsorbed molecule, far too high. The methods' agreement is therefore also counted without it."], "members": [{"member": "F", "note": "Its own record lists a doubt. A search for the etchant's first reaction there has a record of its own. In the surface after the step F86 lies 2.0 Å under Ge49, where it may not get directly from the gas.", "r²SCAN+rVV10": -6.17, "HSE06-D3(BJ)": -5.93, "rev-vdW-DF2": -5.91, "RPBE": -5.56}, {"member": "H", "note": "Its own record lists a doubt. A search for the etchant's first reaction there has a record of its own. In the surface after the step F86 lies 1.9 Å under Ge49, where it may not get directly from the gas.", "r²SCAN+rVV10": -5.99, "HSE06-D3(BJ)": -5.75, "rev-vdW-DF2": -5.77, "RPBE": -5.42}], "agreement": {"margin": 0.03, "all methods but RPBE": {"on_each_member's_sign": {"agree": 2, "disagree": 0}, "on_each_pair's_order": {"agree": 1, "disagree": 0}}, "all methods": {"on_each_member's_sign": {"agree": 2, "disagree": 0}, "on_each_pair's_order": {"agree": 1, "disagree": 0}}, "HSE06-D3(BJ) against r²SCAN+rVV10": {"on_each_member's_sign": {"agree": 2, "disagree": 0}, "on_each_pair's_order": {"agree": 1, "disagree": 0}, "mean_difference": 0.24, "mean_absolute_difference_as_percent_of_the_mean_size": 3.9, "mean_absolute_difference_in_changes_between_members_as_percent_of_their_mean_size": 0.0}, "rev-vdW-DF2 against r²SCAN+rVV10": {"on_each_member's_sign": {"agree": 2, "disagree": 0}, "on_each_pair's_order": {"agree": 1, "disagree": 0}, "mean_difference": 0.24, "mean_absolute_difference_as_percent_of_the_mean_size": 3.9, "mean_absolute_difference_in_changes_between_members_as_percent_of_their_mean_size": 22.2}, "RPBE against r²SCAN+rVV10": {"on_each_member's_sign": {"agree": 2, "disagree": 0}, "on_each_pair's_order": {"agree": 1, "disagree": 0}, "mean_difference": 0.59, "mean_absolute_difference_as_percent_of_the_mean_size": 9.7, "mean_absolute_difference_in_changes_between_members_as_percent_of_their_mean_size": 22.2}}}]}